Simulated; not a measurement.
{"formula": "Nb2Zn3Al3", "space_group": "Pmmm", "property": "relaxed structure and formation energy", "method": {"name": "r²SCAN", "program": "dft", "known_error": "On alloys and other crystals with few anions or none in our tests, it missed measured formation enthalpies by 0.05 eV per atom and volumes by 1.5% on average. Its competing phases and elements may have used any of our builds. Put on one zero, their energies agreed within 0.13 meV per atom in nine of ten, but about one magnetic run in fifty ended in another state."}, "notes": ["A learned potential took the relaxation's first steps, and DFT finished it. No distortion of lower symmetry was looked for, except any that an order of spins or orbitals brings, so the crystal may be unstable against one.", "The hull is built from a list of measured and predicted phases of these elements, in the same method. Most of those were relaxed by a learned potential and then loosely by DFT, which in a few left the potential's cell as it was.", "In our tests the cohesive energies of 22 transition metals missed by 0.4 eV per atom on average, and a compound carries its elements' errors in proportion.", "The states at the Fermi level are averaged over about 0.1 eV.", "A label such as Zn1 counts that element's sites, in the structure's order.", "The formation energy is relative to bcc Nb, hcp Zn and fcc Al.", "Our list of phases has no other structure of this formula, so none was compared."], "structure": {"cell": {"a": 3.933, "b": 3.977, "c": 7.759}, "sites": [["Nb", "2q", 0, 0, 0.2527], ["Zn", "1e", 0, 0.5, 0], ["Zn", "2t", 0.5, 0.5, 0.2486], ["Al", "1b", 0.5, 0, 0], ["Al", "1d", 0.5, 0, 0.5], ["Al", "1g", 0, 0.5, 0.5]], "relaxed_in": "r²SCAN", "before_relaxation": {"source": "a calculated one from the Alexandria database", "space_group": "Pmmm", "cell": {"a": 3.966, "b": 4.014, "c": 7.803}, "sites": [["Nb", "2q", 0, 0, 0.2542], ["Zn", "1e", 0, 0.5, 0], ["Zn", "2t", 0.5, 0.5, 0.2485], ["Al", "1b", 0.5, 0, 0], ["Al", "1d", 0.5, 0, 0.5], ["Al", "1g", 0, 0.5, 0.5]]}}, "values": {"formation_energy_eV_per_atom": -0.342, "energy_above_hull_meV_per_atom": 26, "cohesive_energy_eV_per_atom": 3.85, "band_gap_eV": 0.0, "states_at_fermi_level_per_eV_per_atom": 0.28, "unenhanced_sommerfeld_coefficient_mJ_per_K2_per_mol_of_atoms": 0.67, "density_g_per_cm3": 6.33, "volume_Å3_per_atom": 15.17, "magnetic_order": "none", "dimensions_of_bonding": 3, "is_polar": false, "nearest_neighbours_Å": {"Nb–Al": 2.75, "Zn–Zn": 2.75, "Zn–Al": 2.77}, "neighbours": {"Nb": "6 Al (2 at 2.75, 2 at 2.76 and 2 at 2.78 Å) and 6 Zn (2 at 2.79 and 4 at 2.80 Å) [cuboctahedron]", "Zn1": "4 Zn at 2.75 Å, 4 Nb at 2.79 Å and 4 Al at 2.80 Å [cuboctahedron]", "Zn2": "2 Zn at 2.75 Å, 6 Al (4 at 2.77 and 2 at 2.79 Å) and 4 Nb at 2.80 Å [cuboctahedron]", "Al1": "8 Zn (4 at 2.77 and 4 at 2.80 Å) and 4 Nb at 2.78 Å [cuboctahedron]", "Al2": "4 Nb at 2.75 Å, 4 Zn at 2.79 Å and 4 Al at 2.80 Å [cuboctahedron]", "Al3": "4 Nb at 2.76 Å, 4 Zn at 2.77 Å and 4 Al at 2.80 Å [cuboctahedron]"}, "shortest_distances_of_other_pairs_Å": {"Nb–Nb": 3.84}, "lowest_mixture_of_other_formulas": [{"formula": "NbZn2Al", "space_group": "P4/mmm", "share_of_atoms": 0.75, "formation_energy_eV_per_atom": -0.331, "structure_is_from": "OQMD"}, {"formula": "NbAl3", "space_group": "I4/mmm", "share_of_atoms": 0.25, "formation_energy_eV_per_atom": -0.481, "structure_is_from": "the Materials Project"}], "energy_above_that_mixture_meV_per_atom": 26}, "notes_on_the_results": {"notes": ["No lower state came from starting with parallel spins."]}, "run_times": {"relaxation_and_ground_state": ["The learned potential PET-MAD, first guess at the structure, which DFT may not use (8 atoms): 15 s on 4 vCPUs (AMD EPYC).", "r²SCAN single point, 5 runs (8 atoms): from 7 s (280 k-points, light settings) to 22 s (800 k-points) on 4 vCPUs (AMD EPYC), summing to 64 s.", "r²SCAN relaxation, 2 runs (8 atoms): 11 s (320 k-points, 5 steps) and 11 s (800 k-points, 3 steps) on 16 vCPUs (AMD EPYC).", "r²SCAN single point with band energies (8 atoms, 392 k-points, bands at 324 k-points): 8 s on 16 vCPUs (AMD EPYC).", "Together these used 13 vCPU-minutes."]}}